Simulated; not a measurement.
{"formula": "C9H7FO2S", "space_group": "P-1", "property": "refractive index and optical absorption", "method": {"name": "r²SCAN+rVV10 by independent particles, moved to HSE06's gap, without excitons, local fields, phonons or spin–orbit coupling", "program": "dft", "known_error": "In our tests on three crystals of molecules or rare-gas atoms the refractive index was 6 to 9% too high, partly because their relaxed cells are denser than the measured ones."}, "notes": ["Local fields, which are strong in a molecule or a molecular ion, would lower the index most along its bonds, and can halve the birefringence, though they hardly changed a carbonate's.", "The onsets rest on HSE06's gap, which is too narrow in such crystals, and leave out excitons, which lower a real edge and so take back much of that error, or reverse it. In our two tests, that gap lay 0.3 and 0.4 eV above the measured edge of absorption.", "Coordinates of k are in the reciprocal axes of the conventional cell.", "The remaining notes are on the crystal's structure and ground state.", "In a crystal of molecules, the gap in r²SCAN+rVV10 was typically 35 to 45% narrower than by G₀W₀ in our tests."], "structure": {"cell": {"a": 7.115, "b": 7.747, "c": 8.446, "alpha": 109.07, "beta": 100.65, "gamma": 104.23}, "sites": [["C", "2i", 0.0093, 0.2569, 0.4146], ["C", "2i", 0.0851, 0.7932, 0.4945], ["C", "2i", 0.1277, 0.307, 0.3051], ["C", "2i", 0.2779, 0.569, 0.8902], ["C", "2i", 0.3424, 0.1414, 0.9559], ["C", "2i", 0.3606, 0.6624, 0.0697], ["C", "2i", 0.3879, 0.6236, 0.7851], ["C", "2i", 0.4241, 0.2313, 0.1372], ["C", "2i", 0.4517, 0.195, 0.85], ["H", "2i", 0.0347, 0.2784, 0.1747], ["H", "2i", 0.1692, 0.8366, 0.4136], ["H", "2i", 0.132, 0.4555, 0.8349], ["H", "2i", 0.2273, 0.4576, 0.3635], ["H", "2i", 0.195, 0.031, 0.898], ["H", "2i", 0.3274, 0.5551, 0.6444], ["H", "2i", 0.3944, 0.1291, 0.7086], ["O", "2i", 0.1572, 0.9598, 0.1755], ["O", "2i", 0.4303, 0.2089, 0.4402], ["S", "2i", 0.2896, 0.1579, 0.272], ["F", "2i", 0.2523, 0.6103, 0.171]], "relaxed_in": "r²SCAN+rVV10", "starting_structure": "a measured one from the Crystallography Open Database"}, "values": {"refractive_index_at_long_wavelengths": 1.75, "electronic_permittivity": 3.07, "refractive_index_at_589_nm": 1.79, "refractive_index_at_589_nm_by_polarisation": {"at 26° from b": 1.55, "at 58° from c": 1.79, "at 34° from c": 2.0}, "birefringence_at_long_wavelengths": 0.402, "birefringence_at_589_nm": 0.446, "abbe_number": 28, "onset_of_direct_absorption_at_1_per_μm_eV": 5.2, "onset_above_band_gap_eV": 0.09, "onset_of_direct_absorption_at_10_per_μm_eV": 5.23, "direct_absorption_at_589_nm_per_μm": 0, "efficiency_of_an_ideal_solar_cell_0.5_μm_thick_by_direct_absorption_percent": 0.0}, "ground_state": {"method": "r²SCAN+rVV10", "program": "dft", "energy_above_hull_meV_per_atom": 367, "magnetic_order": "none"}, "notes_on_the_results": {"notes": ["Every transition is moved up by 0.85 eV, which makes the least direct gap 5.20 eV, as in HSE06. The band gap in HSE06 is 5.12 eV, and without phonons nothing is absorbed between the two.", "The transition across r²SCAN+rVV10's least direct gap, at the zone-boundary point k = (0.5, −0.5, 0), is allowed: its Kane energy 2|p|²/m is 1.40 eV, as a mean over polarisations.", "Some polarisation reaches 1 per μm at 5.20 eV, and at 5.49 eV all of them do, a spread of 0.29 eV. The first polarisation lies at 39° from a and the last at 31° from b, 85° apart.", "Up to 12 eV, the mean ε₂, smoothed by 0.1 eV, has peaks of 5.0 at 5.8 eV, 3.0 at 7.9 eV and 2.4 at 11.0 eV.", "The remaining notes are on the crystal's structure and ground state.", "Its volume ends 8% smaller than in the measured structure from which it began. The calculation leaves out thermal and zero-point expansion."]}, "run_times": {"this_property": ["HSE06 single point with band energies (40 atoms, 18 k-points, bands at 8 k-points): 25 s on 16 vCPUs (AMD EPYC).", "r²SCAN+rVV10 single point with independent-particle optics (40 atoms, 48 k-points, 167 bands, k·p interpolation between the k-points): 32 s on 16 vCPUs (AMD EPYC).", "r²SCAN+rVV10 single point with independent-particle optics (40 atoms, 48 k-points, 1 k-point for the optics, 62 empty bands): 21 s on 16 vCPUs (AMD EPYC).", "Together these used 21 vCPU-minutes."]}}